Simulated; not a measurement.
{"formula": "CaIn2S4", "space_group": "Cccm", "property": "refractive index and optical absorption", "method": {"name": "r²SCAN by independent particles, moved to HSE06's gap, without excitons, local fields, phonons or spin–orbit coupling", "program": "dft", "known_error": "In our tests on 54 crystals with direct gaps over 1.2 eV, it missed the refractive index measured below the gap by 3% on average, while Abbe numbers were about a quarter too high, and absorption near the edge was often only half the measured."}, "notes": ["The onsets share the error of HSE06's gap. In our tests on 150 semiconductors to which it gave 1 to 4 eV, HSE06 missed the measured gap by 0.3 eV on average, and was up to about 1 eV too narrow in ionic ones.", "The remaining notes are on the crystal's structure and ground state.", "The gap in r²SCAN is typically 20 to 30% too narrow, by our tests."], "values": {"refractive_index_at_long_wavelengths": 2.37, "electronic_permittivity": 5.63, "refractive_index_at_589_nm": 2.51, "refractive_index_at_589_nm_by_polarisation": {"along a": 2.66, "along b": 2.43, "along c": 2.42}, "birefringence_at_long_wavelengths": 0.208, "birefringence_at_589_nm": 0.245, "abbe_number": 13, "onset_of_direct_absorption_at_1_per_μm_eV": 3.28, "onset_above_band_gap_eV": 0.17, "onset_of_direct_absorption_at_10_per_μm_eV": 3.77, "direct_absorption_at_589_nm_per_μm": 0, "efficiency_of_an_ideal_solar_cell_0.5_μm_thick_by_direct_absorption_percent": 2.3}, "structure": {"cell": {"a": 6.544, "b": 10.208, "c": 10.259}, "sites": [["Ca", "4a", 0, 0, 0.25], ["In", "8l", 0.0036, 0.2813, 0], ["S", "8k", 0.25, 0.25, 0.1818], ["S", "8l", 0.2117, 0.9292, 0]], "relaxed_in": "r²SCAN", "starting_structure": "a calculated one from the Open Quantum Materials Database"}, "ground_state": {"method": "r²SCAN", "program": "dft", "energy_above_hull_meV_per_atom": 41, "magnetic_order": "none"}, "notes_on_the_results": {"notes": ["Every transition is moved up by 0.50 eV, which makes the least direct gap 3.22 eV, as in HSE06. The band gap in HSE06 is 3.11 eV, and without phonons nothing is absorbed between the two.", "The transition across r²SCAN's least direct gap, at Γ, is allowed: its Kane energy 2|p|²/m is 2.19 eV, as a mean over polarisations (0.00 along a, 6.6 along b and 0.00 along c). Another strong transition lies only 0.09 eV higher, and isn't counted.", "Some polarisation reaches 1 per μm at 3.23 eV, and at 3.61 eV all of them do, a spread of 0.39 eV. By axis, it is first reached at 3.61 eV along a, 3.23 eV along b and 3.30 eV along c.", "Up to 10 eV, the mean ε₂, smoothed, has peaks of 8.9 at 5.0 eV and 10 at 6.4 eV.", "Sunlight (AM1.5G) offers 1.3 mA/cm² above the band gap of 3.11 eV, of which a film 500 nm thick on a mirror, with no reflection at its front, absorbs 0.9 by direct transitions. With only the radiative loss of a perfect absorber with that gap, a film's efficiency would be 2.3%."]}, "run_times": {"this_property": ["HSE06 single point with band energies (14 atoms, 32 k-points, bands at 4 k-points): 23 s on 16 vCPUs (AMD EPYC).", "r²SCAN single point with independent-particle optics, 2 runs (14 atoms, 48 k-points): 15 s (1 k-point for the optics, 39 empty bands) and 4.8 min (73 empty bands) on 4 vCPUs (AMD EPYC).", "Together these used 27 vCPU-minutes."]}}